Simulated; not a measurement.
{"formula": "Ba4As2S", "space_group": "Fd-3m", "property": "effective masses", "method": {"name": "r²SCAN+rVV10 without spin–orbit coupling or phonons, as the bare bands' conductivity masses, averaged over each edge's carriers at 300 K", "program": "The DFT code and BoltzTraP2 26.3.1", "known_error": "We have no test on bands as narrow as its holes', whose masses depend strongly on the functional, and whose real carriers often hop as small polarons, while in our tests the electrons' masses of 12 semiconductors were 8% off HSE06's."}, "notes": ["The distance to the next band is the least at one k-point, among the states within 0.1 eV of the edge.", "Spin–orbit coupling splits a degenerate valence top, and in our tests on nine cubic crystals made the holes' density-of-states mass 1.8 times lighter."], "caution": "The crystal's structure or ground state is in some doubt; see the notes after the results.", "values": {"electron_mass_mₑ": 0.44, "electron_density_of_states_mass_mₑ": 0.42, "effective_density_of_conduction_states_at_300_K_per_cm3": 6.9e+18, "conduction_bottom_at": "Γ", "distance_to_the_next_conduction_band_eV": 0.57, "hole_mass_mₑ": 3.8, "hole_density_of_states_mass_mₑ": 5.5, "effective_density_of_valence_states_at_300_K_per_cm3": 3.3e+20, "valence_top_at": "Γ", "distance_to_the_next_valence_band_eV": 0.0}, "structure": {"origin_choice": 2, "cell": {"a": 13.466}, "sites": [["Ba", "32e", 0.2409, 0.2409, 0.2409], ["As", "16c", 0, 0, 0], ["S", "8b", 0.375, 0.375, 0.375]], "relaxed_in": "r²SCAN+rVV10", "starting_structure": "a calculated one from the Alexandria database"}, "ground_state": {"method": "r²SCAN+rVV10", "program": "dft", "energy_above_hull_meV_per_atom": 164, "magnetic_order": "none"}, "notes_on_the_results": {"notes": ["Three bands meet at the valence top, to within 5 meV.", "The remaining notes are on the crystal's structure and ground state.", "The crystal lies 164 meV per atom above another structure of this formula, one built by analogy with a form of Ca₄As₂S, in space group I-42d.", "At its size, the gap in r²SCAN+rVV10 is typically 20 to 40% too narrow, by our tests, and can be under half the real one."]}, "run_times": {"this_property": ["r²SCAN+rVV10 single point with band energies (14 atoms, 16 k-points, bands at 10 k-points): 13 s on 4 vCPUs (AMD EPYC).", "r²SCAN+rVV10 single point with band energies, 4 runs (14 atoms, 16 k-points): from 12 s (bands at 59 k-points) to 39 s (bands at 320 k-points) on 16 vCPUs (AMD EPYC), summing to 97 s.", "BoltzTraP2, band interpolation and Boltzmann transport (14 atoms, 9 bands, 82 irreducible k-points): 4 s on 4 vCPUs (AMD EPYC).", "Together these used 27 vCPU-minutes."]}}